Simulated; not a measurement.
{"formula": "Ta2NbRu3", "space_group": "P4/mmm", "property": "plasma frequency and Fermi velocity", "method": {"name": "r²SCAN", "program": "The DFT code and BoltzTraP2 26.3.1", "known_error": "In our tests on 28 metals, its plasma frequencies missed the measured ones by 13% in the median and were mostly too high, most of all in the magnets Fe and FeSn, at 1.7 and 2.6 times the measured."}, "notes": ["BoltzTraP2 interpolated the bands from 510 irreducible k-points. The sums over the Fermi surface are at 300 K, without spin–orbit coupling. The plasma frequency is Drude's, unscreened. All electrons are taken to have one mean free path λ, which isn't calculated. Correlations that make electrons heavier are left out."], "structure": {"cell": {"a": 3.063, "c": 10.171}, "sites": [["Ta", "2g", 0, 0, 0.3349], ["Nb", "1a", 0, 0, 0], ["Ru", "1d", 0.5, 0.5, 0.5], ["Ru", "2h", 0.5, 0.5, 0.1885]], "relaxed_in": "r²SCAN", "starting_structure": "a calculated one from the Alexandria database"}, "values": {"plasma_frequency_eV": 4.18, "rms_fermi_velocity_1e5_m_per_s": 4.28, "resistivity_times_mean_free_path_1e-16_ohm_m2": 13.4, "lowest_plasma_frequency_eV": 3.46, "highest_plasma_frequency_eV": 4.49, "resistivity_times_mean_free_path_along_best_axis_1e-16_ohm_m2": 12.6, "resistivity_times_mean_free_path_along_worst_axis_1e-16_ohm_m2": 15.3}, "ground_state": {"method": "r²SCAN", "program": "dft", "energy_above_hull_meV_per_atom": 46, "magnetic_order": "none"}, "notes_on_the_results": {"notes": ["The plasma frequency is 4.49 eV in the ab plane and 3.46 along c, with a root mean square of 4.18. On their own k-mesh, these sums have 0.58 states per eV and atom at the Fermi level.", "The resistivity times λ is 12.6 × 10⁻¹⁶ Ω m² in the ab plane and 15.3 along c, with a harmonic mean of 13.4."]}, "run_times": {"this_property": ["r²SCAN single point with band energies, 4 runs (6 atoms, 486 k-points): from 18 s (bands at 84 k-points) to 36 s (bands at 320 k-points) on 4 vCPUs (Intel Xeon), summing to 1.9 min.", "r²SCAN single point with band energies (6 atoms, 486 k-points, bands at 510 k-points): 12 s on 16 vCPUs (Intel Xeon).", "BoltzTraP2, band interpolation and Boltzmann transport, 3 runs (6 atoms, 9 bands): from 5 s (84 irreducible k-points) to 8 s (510 irreducible k-points) on 4 vCPUs (Intel Xeon), summing to 19 s.", "Together these used 12 vCPU-minutes."]}}